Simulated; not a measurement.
{"material": "P-3m1 Ni₂In₃(01-11) on P6₃/mmc PtSn(10-10)", "family": "joints between two conductors", "design": {"substrate": "PtSn", "film": "Ni2In3", "fit": 1}, "method": "One abrupt interface between two stoichiometric slabs in vacuum, at 0 K, with the film strained to the substrate. Indices are on the axes of each space group's standard setting. Each crystal was relaxed beforehand in r²SCAN+rVV10 in VASP. The learned potential PET-MAD ranked its faces and endings, and with D3 chose the arrangement, and but for magnetic metals and some other magnets set the film's thinning and inner displacements and each slab's far face, which DFT holds as they are. r²SCAN+rVV10 in our DFT code (PAW, 480 eV, dipole correction) relaxed up to 6 Å on each side of the interface, and the same atoms of each slab alone, for up to three pairs of endings. The values are those of the pair with the highest work of separation less the cost of its two cuts, which is the potential's less what the bare slabs gain in DFT.", "check_against_measurements": {"summary": "The works were compared with published values for 30 pairs. The 6 pairs of solid elements, whose values rest on estimated surface energies, were 0.27 J/m² off (root mean square), but the 24 of a metal on a carbide, nitride or boride, mostly measured as liquid drops and then raised by 28% (the median by which the solid metals' calculated surface energies exceed their liquids' measured surface tensions), were 1.3 J/m² too high on average, and their differences hardly beat predicting none (1.15 against 1.26 J/m²). The work functions of 41 faces, nearly all of elements, were 0.31 eV off, and 0.11 eV too low on average. Works between other compounds, and the distance, are unchecked. About a fifth of the library was added after this comparison: most of its magnets, ordered alloys and semimetals, every crystal of over 24 atoms, and those with Pr, Nd or a noble gas.", "properties": {"work of separation": {"bar": "missed, with an error in a change of 1.18 J/m², against a bar of 0.45 and 1.44 for predicting no change", "least_change_taken_as_resolved": "1.45 J/m²"}, "contact potential": {"bar": "missed, with an error in a change of 0.41 eV, against a bar of 0.30 and 0.82 for predicting no change", "least_change_taken_as_resolved": "0.45 eV"}}}, "warnings": ["Nothing tests how far the two crystals would react in time, or whether this interface could be grown. Other faces, endings or oxygen contents can give very different values."], "caution": "Some of these results are doubtful; see the notes after them.", "substrate": {"formula": "PtSn", "space_group": "P6_3/mmc", "lattice_lengths_A": [4.128, 4.128, 5.466], "face": "(10-10)", "cells_in_the_ending": 1, "outer_planes_before_relaxing": "Sn, Pt₂ at 1.2 Å, Sn at 2.4 Å", "on_the_relaxed_bare_face": "each element's outermost atom lies at a depth of 0.0 Å for Sn and 1.1 Å for Pt", "bare_work_function_eV": 4.49}, "film": {"formula": "Ni2In3", "space_group": "P-3m1", "lattice_lengths_A": [4.377, 4.377, 5.264], "face": "(01-11)", "cells_in_the_ending": 1, "outer_planes_before_relaxing": "In, Ni at 0.4 Å, In at 1.0 Å, Ni at 1.6 Å", "on_the_relaxed_bare_face": "each element's outermost atom lies at a depth of 0.0 Å for In and 0.4 Å for Ni", "note": "The lattice lengths are the unstrained crystal's, and the bare levels the strained film's.", "bare_work_function_eV": 4.3}, "fit": "4 cells of Ni₂In₃(01-11) on 5 of PtSn(10-10), with [1-213] along [1-21-3], in 112.8 Å² and 160 atoms; the film is strained by +0.1% and −0.7% in the plane and +0.4% along its normal", "values": {"work_of_separation_J_per_m2": 1.76, "shortest_distance_across_A": 2.42, "contact_potential_eV": -0.19}, "standard_errors": {}, "definitions": {"work_of_separation_J_per_m2": "The energy to part the interface into two relaxed slabs, with the film still strained.", "shortest_distance_across_A": "The shortest distance between an atom of the substrate and one of the film.", "contact_potential_eV": "The film's work function less the substrate's, on the bare faces that join."}, "search": ["the learned potential PET-MAD, with D3's dispersion, relaxed 32 placings, and has a work of separation of 1.81 J/m² for this one", "PtSn ends, before relaxing and in one cell of its face, in Sn, Pt₂ at 1.2 Å, Sn at 2.4 Å", "Ni₂In₃ ends, before relaxing and in one cell of its face, in In, Ni at 0.4 Å, In at 1.0 Å, Ni at 1.6 Å"], "other_endings": [], "bonding": "shortest distance across 2.42 Å (Ni–Sn, the film's atom first); contacts within 1.17 times their covalent radii and 0.7 Å of both atoms' shortest: Ni–Sn 5.3 per nm² at 2.42–2.79 Å, In–Pt 8.0 per nm² at 2.63–3.02 Å, In–Sn 6.2 per nm² at 2.82–3.23 Å", "structure": {"cell_A": [[4.128, 5.466, 0.0], [-12.384, 10.933, 0.0], [0.0, 0.0, 38.4]], "symbols": "Sn Pt Pt Sn Sn Pt Pt Sn Sn Pt Pt Sn Sn Pt Pt Sn Sn Pt Pt Sn Sn Pt Pt Sn Sn Pt Pt Sn Sn Pt Pt Sn Sn Pt Pt Sn Sn Pt Pt Sn Sn Pt Pt Sn Sn Pt Pt Sn Sn Pt Pt Sn Sn Pt Pt Sn Sn Pt Pt Sn Sn Pt Pt Sn Sn Pt Pt Sn Sn Pt Pt Sn Sn Pt Pt Sn Sn Pt Pt Sn In Ni In Ni In In Ni In Ni In In Ni In Ni In In Ni In Ni In In Ni In Ni In In Ni In Ni In In Ni In Ni In In Ni In Ni In In Ni In Ni In In Ni In Ni In In Ni In Ni In In Ni In Ni In In Ni In Ni In In Ni In Ni In In Ni In Ni In In Ni In Ni In", "substrate_atoms": 80, "positions_from_the_learned_potential_A": [[-8.26, 12.3, 6.54], [-6.2, 10.92, 7.6], [-6.2, 13.69, 7.6], [-8.26, 9.57, 8.74], [-6.19, 12.3, 9.94], [-8.26, 10.93, 11.12], [-8.26, 13.67, 11.12], [-10.32, 9.57, 12.29], [-8.26, 12.3, 13.48], [-6.21, 10.93, 14.67], [-6.19, 13.65, 14.68], [-8.26, 9.53, 15.91], [-6.23, 12.26, 17.06], [-8.27, 10.9, 18.27], [-8.24, 13.64, 18.3], [-10.32, 9.61, 19.52], [-4.13, 6.84, 6.54], [-2.07, 5.45, 7.6], [-2.07, 8.22, 7.6], [-4.13, 4.1, 8.74], [-2.06, 6.84, 9.94], [-4.13, 5.47, 11.12], [-4.13, 8.2, 11.12], [-2.06, 9.57, 12.29], [-4.13, 6.83, 13.48], [-2.07, 5.47, 14.62], [-2.09, 8.22, 14.65], [-4.13, 4.18, 15.8], [-2.13, 6.81, 16.95], [-4.15, 5.51, 18.3], [-4.05, 8.18, 18.24], [-2.07, 9.69, 19.41], [-4.13, 12.3, 6.54], [-2.07, 10.92, 7.6], [-6.2, 8.22, 7.6], [-4.13, 9.57, 8.74], [-6.19, 6.84, 9.94], [-4.13, 10.93, 11.12], [-8.26, 8.2, 11.12], [-6.19, 9.57, 12.29], [-4.13, 12.3, 13.48], [-2.09, 10.95, 14.66], [-6.2, 8.2, 14.7], [-4.14, 9.58, 15.88], [-6.23, 6.82, 17.08], [-4.19, 10.91, 18.26], [-8.36, 8.14, 18.29], [-6.2, 9.24, 19.38], [-0.0, 1.37, 6.54], [-10.32, 10.92, 7.6], [2.06, 2.76, 7.6], [-8.26, 15.03, 8.74], [-10.32, 12.3, 9.94], [4.13, 5.47, 11.12], [-0.0, 2.73, 11.12], [2.06, 4.1, 12.29], [0.0, 1.37, 13.48], [-10.31, 10.92, 14.69], [-10.29, 13.65, 14.65], [-8.24, 15.0, 15.89], [-10.28, 12.29, 17.05], [-12.36, 10.94, 18.23], [-0.01, 2.74, 18.08], [2.01, 4.21, 19.24], [-0.0, 6.84, 6.54], [2.06, 5.45, 7.6], [-2.07, 2.76, 7.6], [-0.0, 4.1, 8.74], [2.07, 6.84, 9.94], [-0.0, 5.47, 11.12], [-0.0, 8.2, 11.12], [-2.06, 4.1, 12.29], [0.0, 6.83, 13.48], [2.09, 5.46, 14.65], [-2.08, 2.73, 14.63], [0.01, 4.08, 15.73], [2.06, 6.82, 16.99], [-0.04, 5.49, 18.03], [-0.04, 8.23, 18.03], [-2.1, 4.0, 19.2], [-7.08, 10.95, 31.86], [-5.49, 8.84, 31.37], [-8.02, 8.15, 31.22], [-6.33, 13.17, 30.4], [-4.79, 10.95, 30.01], [-5.68, 8.31, 28.85], [-8.25, 7.47, 28.48], [-6.62, 12.32, 27.92], [-4.98, 10.36, 27.29], [-7.57, 9.49, 26.95], [-4.24, 12.35, 25.76], [-6.86, 11.48, 25.41], [-5.23, 9.55, 24.7], [-7.72, 8.95, 24.22], [-6.15, 13.56, 23.91], [-7.2, 11.02, 22.71], [-5.57, 8.73, 22.08], [-3.98, 6.92, 20.96], [-6.44, 13.16, 21.28], [-4.83, 11.11, 20.99], [-11.21, 12.31, 31.86], [-9.62, 10.21, 31.37], [-8.02, 14.98, 31.22], [1.93, 3.6, 30.4], [-8.91, 12.32, 30.01], [-9.81, 9.68, 28.85], [-8.25, 14.31, 28.48], [1.63, 2.75, 27.92], [-9.11, 11.73, 27.29], [-11.7, 10.86, 26.95], [-8.38, 13.7, 25.84], [1.36, 1.92, 25.49], [-9.37, 10.87, 24.85], [-7.75, 15.77, 24.37], [2.07, 3.98, 24.1], [-11.15, 12.25, 22.89], [-9.75, 10.09, 22.24], [-8.04, 8.25, 21.63], [1.85, 3.25, 21.47], [-8.91, 12.23, 20.65], [-2.95, 2.75, 31.86], [2.76, 6.11, 31.37], [0.24, 5.42, 31.22], [-2.2, 4.97, 30.4], [-0.66, 2.75, 30.01], [2.58, 5.58, 28.85], [0.01, 4.74, 28.48], [-2.49, 4.12, 27.92], [-0.86, 2.16, 27.29], [0.68, 6.76, 26.95], [-0.25, 4.21, 25.83], [-2.8, 3.3, 25.48], [-1.15, 1.43, 24.79], [0.51, 6.26, 24.27], [-2.3, 5.27, 23.95], [-3.02, 2.69, 22.4], [2.59, 5.9, 22.44], [-8.16, 14.93, 21.91], [-2.31, 5.02, 21.41], [-0.35, 1.68, 20.52], [-2.95, 9.58, 31.86], [-1.36, 7.48, 31.37], [-3.89, 6.78, 31.22], [-6.33, 6.33, 30.4], [-0.66, 9.58, 30.01], [-1.55, 6.94, 28.85], [-4.12, 6.11, 28.48], [-2.49, 10.95, 27.92], [-0.86, 8.99, 27.29], [-3.44, 8.13, 26.95], [-4.42, 5.6, 25.82], [-2.77, 10.14, 25.37], [-1.12, 8.2, 24.82], [-3.62, 7.58, 24.15], [-6.15, 6.7, 23.68], [-2.8, 9.48, 22.53], [-1.49, 7.18, 22.52], [0.13, 4.96, 22.04], [-6.44, 6.18, 21.09], [-0.88, 6.95, 20.16]], "relaxed_positions_A": [[-8.26, 12.3, 6.54], [-6.2, 10.92, 7.6], [-6.2, 13.69, 7.6], [-8.26, 9.57, 8.74], [-6.19, 12.3, 9.94], [-8.26, 10.93, 11.12], [-8.26, 13.67, 11.12], [-10.32, 9.57, 12.29], [-8.26, 12.3, 13.48], [-6.21, 10.93, 14.69], [-6.18, 13.65, 14.69], [-8.26, 9.53, 15.95], [-6.23, 12.29, 17.09], [-8.23, 10.91, 18.28], [-8.23, 13.65, 18.36], [-10.28, 9.63, 19.55], [-4.13, 6.84, 6.54], [-2.07, 5.45, 7.6], [-2.07, 8.22, 7.6], [-4.13, 4.1, 8.74], [-2.06, 6.84, 9.94], [-4.13, 5.47, 11.12], [-4.13, 8.2, 11.12], [-2.06, 9.57, 12.29], [-4.13, 6.83, 13.48], [-2.05, 5.47, 14.61], [-2.1, 8.22, 14.66], [-4.14, 4.21, 15.8], [-2.12, 6.78, 16.95], [-4.1, 5.52, 18.36], [-3.98, 8.19, 18.27], [-2.05, 9.75, 19.45], [-4.13, 12.3, 6.54], [-2.07, 10.92, 7.6], [-6.2, 8.22, 7.6], [-4.13, 9.57, 8.74], [-6.19, 6.84, 9.94], [-4.13, 10.93, 11.12], [-8.26, 8.2, 11.12], [-6.19, 9.57, 12.29], [-4.13, 12.3, 13.48], [-2.09, 10.95, 14.66], [-6.19, 8.21, 14.73], [-4.13, 9.59, 15.91], [-6.2, 6.82, 17.11], [-4.19, 10.93, 18.28], [-8.34, 8.14, 18.34], [-6.16, 9.18, 19.41], [-0.0, 1.37, 6.54], [-10.32, 10.92, 7.6], [2.06, 2.76, 7.6], [-8.26, 15.03, 8.74], [-10.32, 12.3, 9.94], [4.13, 5.47, 11.12], [-0.0, 2.73, 11.12], [2.06, 4.1, 12.29], [0.0, 1.37, 13.48], [-10.29, 10.92, 14.7], [-10.28, 13.65, 14.66], [-8.23, 14.99, 15.92], [-10.25, 12.31, 17.07], [-12.32, 10.96, 18.24], [0.03, 2.75, 18.13], [2.04, 4.29, 19.28], [-0.0, 6.84, 6.54], [2.06, 5.45, 7.6], [-2.07, 2.76, 7.6], [-0.0, 4.1, 8.74], [2.07, 6.84, 9.94], [-0.0, 5.47, 11.12], [-0.0, 8.2, 11.12], [-2.06, 4.1, 12.29], [0.0, 6.83, 13.48], [2.11, 5.45, 14.67], [-2.08, 2.72, 14.65], [0.01, 4.07, 15.76], [2.09, 6.82, 17.02], [-0.04, 5.48, 18.06], [-0.03, 8.24, 18.0], [-2.1, 3.95, 19.25], [-7.12, 10.91, 31.87], [-5.53, 8.81, 31.38], [-8.05, 8.12, 31.23], [-6.37, 13.13, 30.41], [-4.82, 10.92, 30.02], [-5.72, 8.28, 28.86], [-8.29, 7.44, 28.5], [-6.66, 12.28, 27.93], [-5.02, 10.33, 27.3], [-7.61, 9.46, 26.96], [-4.27, 12.33, 25.77], [-6.89, 11.46, 25.43], [-5.26, 9.52, 24.72], [-7.75, 8.95, 24.23], [-6.18, 13.55, 23.91], [-7.2, 11.02, 22.73], [-5.59, 8.74, 22.11], [-4.01, 6.94, 21.02], [-6.45, 13.17, 21.29], [-4.85, 11.11, 21.01], [-11.25, 12.28, 31.87], [-9.66, 10.18, 31.38], [-8.05, 14.95, 31.23], [1.89, 3.57, 30.41], [-8.95, 12.28, 30.02], [-9.84, 9.64, 28.86], [-8.29, 14.27, 28.5], [1.6, 2.72, 27.93], [-9.15, 11.69, 27.3], [-11.74, 10.83, 26.96], [-8.42, 13.68, 25.85], [1.31, 1.9, 25.5], [-9.4, 10.86, 24.86], [-7.78, 15.75, 24.36], [2.04, 3.96, 24.08], [-11.18, 12.26, 22.89], [-9.78, 10.1, 22.24], [-8.07, 8.26, 21.65], [1.82, 3.25, 21.46], [-8.92, 12.21, 20.68], [-2.99, 2.71, 31.87], [2.73, 6.08, 31.38], [0.2, 5.38, 31.23], [-2.24, 4.93, 30.41], [-0.69, 2.72, 30.02], [2.54, 5.54, 28.86], [-0.03, 4.71, 28.5], [-2.53, 4.09, 27.93], [-0.89, 2.13, 27.3], [0.65, 6.73, 26.96], [-0.27, 4.18, 25.83], [-2.84, 3.27, 25.49], [-1.19, 1.39, 24.79], [0.47, 6.23, 24.26], [-2.28, 5.25, 23.95], [-3.07, 2.71, 22.42], [2.54, 5.89, 22.43], [-8.18, 14.95, 21.89], [-2.34, 5.04, 21.4], [-0.39, 1.7, 20.56], [-2.99, 9.55, 31.87], [-1.4, 7.44, 31.38], [-3.93, 6.75, 31.23], [-6.37, 6.3, 30.41], [-0.69, 9.55, 30.02], [-1.59, 6.91, 28.86], [-4.16, 6.07, 28.5], [-2.53, 10.92, 27.93], [-0.89, 8.96, 27.3], [-3.48, 8.09, 26.96], [-4.42, 5.57, 25.82], [-2.8, 10.13, 25.39], [-1.16, 8.16, 24.83], [-3.65, 7.56, 24.13], [-6.18, 6.7, 23.72], [-2.85, 9.51, 22.57], [-1.55, 7.2, 22.51], [0.1, 4.97, 22.0], [-6.48, 6.22, 21.13], [-0.96, 7.0, 20.13]], "largest_force_eV_per_A": 0.025}, "notes_on_the_results": {"warnings": ["The joined cell has rearranged, moving an atom of In in Ni₂In₃ by 2.5 Å, and another search could end elsewhere."]}, "run_times": ["structure search with the learned potential PET-MAD and D3 (160 atoms): 221 s on 16 vCPUs (AMD EPYC).", "r²SCAN+rVV10 relaxation of a slab in our DFT code, 3 runs (80 to 160 atoms): 93 to 1,675 s each on 16 vCPUs (Intel Xeon).", "r²SCAN+rVV10 single point of a slab in our DFT code (160 atoms): 288 s on 60 vCPUs (AMD EPYC).", "r²SCAN+rVV10 single point of a slab in our DFT code, 2 runs (80 atoms): 142 to 208 s each on 16 vCPUs (Intel Xeon)."]}